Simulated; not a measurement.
{"formula": "Ge4TeSe3", "space_group": "R3m", "property": "surface energy and band edges", "of": {"face": "(2 1 -3 1)", "terminations": ["Ge, with GeTeSe at 0.11 Å beneath it as cut", "2 Se, with 2 Ge at 0.14 Å beneath it as cut"]}, "method": {"name": "r²SCAN+rVV10 on a slab", "program": "dft"}, "notes": ["The slab's two sides differ, so its energy and stress are their means, and any pair of numbers is in the order of the terminations.", "The slab is bare and stoichiometric. A learned potential (PET-OMat) chose its cut.", "The values leave out spin–orbit coupling.", "The remaining notes are on the crystal's structure and ground state.", "The ground state's two gaps alone don't show whether spin–orbit coupling has inverted the bands.", "With spin–orbit coupling a gap in r²SCAN+rVV10 is usually too narrow, unless the bands are inverted, so it needn't be nearer the real one than the gap without."], "caution": "Some of these results are doubtful; see the notes after them.", "structure": {"cell": {"a": 7.955, "c": 10.702}, "sites": [["Ge", "3a", 0, 0, 0], ["Ge", "9b", 0.1599, 0.8401, 0.3338], ["Te", "3a", 0, 0, 0.5296], ["Se", "9b", 0.1672, 0.8328, 0.8763]], "relaxed_in": "r²SCAN+rVV10", "starting_structure": "an ordered model of a disordered alloy, made by putting other elements into a structure from the Materials Project or the Crystallography Open Database and relaxing it with the learned potential PET-OMat", "slab": {"atoms": 56, "thickness_A": 17.7, "surface_cell": {"a": 5.82, "b": 13.33, "gamma": 85.2}}}, "values": {"mean_surface_energy_J_per_m2": null, "ionisation_energy_eV": null, "electron_affinity_eV": null}, "ground_state": {"method": "r²SCAN+rVV10", "program": "dft", "energy_above_hull_meV_per_atom": 65, "magnetic_order": "none"}, "notes_on_the_results": {"notes": ["As cut, the slab seems to have an electric field inside, from a polar cut or from charge that passes between its sides, and it wasn't relaxed. Another termination of this face needn't have one. Such a field tilts a slab's levels, and makes its energy depend on its thickness. So its figures are unreliable, and none is given as a value.", "The cut breaks 5.2 Ge–Se (2.61 to 2.66 Å) and 3.9 Ge–Te (2.81 to 3.04 Å) bonds per nm², besides 6.5 Ge–Se (3.21 to 3.24 Å) contacts, for the two new faces together.", "The remaining notes are on the crystal's structure and ground state.", "In r²SCAN+rVV10, a gap as narrow as this crystal's is often half the real one, or less."], "on_the_method": {"known_error": "None applies, since it gives no value."}}, "run_times": {"this_property": ["The learned potential PET-OMat, first guess at the structure, which DFT may not use (8 atoms): 8 s on 4 vCPUs (AMD EPYC).", "The learned potential PET-OMat, screening and relaxations of candidate slabs, 5 runs (at most 128 atoms): from 45 s (1 face) to 3.8 min (12 faces) on 16 vCPUs, summing to 8.7 min.", "r²SCAN+rVV10 single point, 21 runs: from 10 s (8 atoms, 168 k-points) to 3.8 min (80 atoms, 35 k-points, cell with vacuum) on 16 vCPUs (AMD EPYC), summing to 23 min.", "r²SCAN+rVV10 single point, 5 runs: from 17 s (8 atoms, 150 k-points) to 31 s (8 atoms, 210 k-points) on 4 vCPUs (AMD EPYC), summing to 2.0 min.", "r²SCAN+rVV10 relaxation in a fixed cell, 2 runs (12 k-points, cell with vacuum, 6 steps): 43 s (24 atoms) and 43 s (40 atoms) on 16 vCPUs (AMD EPYC).", "r²SCAN+rVV10 single point with band energies (40 atoms, 20 k-points, bands at 29 k-points, cell with vacuum): 91 s on 16 vCPUs (AMD EPYC).", "r²SCAN+rVV10 single point with band energies (8 atoms, 108 k-points, bands at 1 k-point): 10 s on 4 vCPUs (AMD EPYC).", "HSE06 single point with band energies, 3 runs (8 atoms, 108 k-points, bands at 3 k-points): 34 to 50 s each on 16 vCPUs (AMD EPYC), summing to 2.2 min.", "HSE06 single point (24 atoms, 6 k-points, cell with vacuum): 8.5 min on 16 vCPUs (AMD EPYC).", "Together these used 12 vCPU-hours.", "These runs were for 9 cuts of its faces together."]}}